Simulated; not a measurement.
{"formula": "Zr5Al3C", "space_group": "P6_3/mcm", "property": "core-level shift in X-ray photoemission", "of": {"line": "Zr 3d", "reference": "zirconium, in space group 194"}, "method": {"name": "r²SCAN without spin–orbit coupling, with a core electron lifted to the Fermi level on one atom in a supercell of 108 atoms, and the valence electrons relaxed (ΔSCF). Our own script subtracts the reference crystal's result", "program": "VASP 6.6.1", "known_error": "In our tests on 43 lines of metals it missed the measured shifts by 0.3 eV on average, and Pd's and Pt's in intermetallics were about 0.6 too high."}, "notes": ["The sites of Zr are numbered as the structure lists them, and a value without a site is the mean over its atoms.", "A positive shift is a higher binding energy than the reference's. The initial-state part is from the level's depth in the ground state, and the screening part is positive where the hole is screened less well than in the reference. Satellites, vibrations and surfaces are left out.", "The level's depth is from the crystal's own cell, and the screening part from two runs of the supercell with the same settings, with the hole and without. There the hole's atom is a species of its own, and the others may have softer PAW files.", "The reference was calculated at its measured structure."], "values": {"binding_energy_from_the_fermi_level_eV": 178.57, "binding_energy_shift_eV": -0.23, "initial_state_part_eV": -0.38, "screening_part_eV": 0.15, "binding_energy_from_the_fermi_level_by_site_eV": {"Zr1": 178.32, "Zr2": 178.73}, "binding_energy_shift_by_site_eV": {"Zr1": -0.48, "Zr2": -0.07}, "initial_state_part_by_site_eV": {"Zr1": -0.51, "Zr2": -0.29}, "screening_part_by_site_eV": {"Zr1": 0.04, "Zr2": 0.22}, "counted_from": "the Fermi level", "reference_counted_from": "the Fermi level"}, "structure": {"cell": {"a": 8.317, "c": 5.628}, "sites": [["Zr", "4d", "1/3", "2/3", 0], ["Zr", "6g", 0.223, 0, 0.25], ["Al", "6g", 0.5992, 0, 0.25], ["C", "2b", 0, 0, 0]], "relaxed_in": "r²SCAN", "starting_structure": "a calculated one from the Materials Project"}, "ground_state": {"method": "r²SCAN", "program": "our DFT code", "energy_above_hull_meV_per_atom": 61, "magnetic_order": "none"}, "run_times": {"this_property": ["VASP, r²SCAN ground state with its core levels, 2 runs: 45 s (2 atoms, 5,733 k-points) and 5.0 min (18 atoms, 324 k-points) on 16 vCPUs (AMD EPYC).", "VASP, r²SCAN ΔSCF core-level binding energy from a ground state and a core-hole run, 3 runs: from 9.2 min (36 atoms, 48 k-points) to 52 min (108 atoms, 3×3×3 k-mesh) on 16 vCPUs (AMD EPYC), summing to 95 min.", "Together these used 27 vCPU-hours.", "Its runs, timed or not, include those on its reference."]}}